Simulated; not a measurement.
{"formula": "LaAgP2Se6", "space_group": "P-31c", "property": "refractive index and optical absorption", "method": {"name": "r²SCAN+rVV10 by independent particles, moved to HSE06's gap, without excitons, local fields, phonons or spin–orbit coupling", "program": "dft", "known_error": "In our tests on 54 crystals with direct gaps over 1.2 eV, it missed the refractive index measured below the gap by 3% on average, while Abbe numbers were about a quarter too high, and absorption near the edge was often only half the measured."}, "notes": ["Local fields would lower the index and the absorption most for light polarised perpendicular to its layers. In our tests on four layered semiconductors, that index less the one within the layers was 0.2 to 0.6 too high, so a large birefringence may be half the real one, and a small one many times too small or of the wrong sign. r²SCAN+rVV10 misplaces the f levels of La, so the transitions from or to them are unreliable.", "The onsets share the error of HSE06's gap. In our tests on 80 compounds of Cu or Ag, HSE06 missed the measured gap by 0.35 eV on average, and was usually too narrow.", "Coordinates of k are in the reciprocal axes of the conventional cell.", "The remaining notes are on the crystal's structure and ground state.", "r²SCAN+rVV10 puts Cu's and Ag's filled d levels too high, so such a compound's gap is typically 0.6 to 1.1 eV too narrow, and can close."], "structure": {"cell": {"a": 6.751, "c": 13.72}, "sites": [["Ag", "2c", "1/3", "2/3", 0.25], ["La", "2a", 0, 0, 0.25], ["P", "4f", "1/3", "2/3", 0.6668], ["Se", "12i", 0.0162, 0.3668, 0.618]], "relaxed_in": "r²SCAN+rVV10", "starting_structure": "a guess, made by putting other elements into another crystal's structure, and relaxing or resizing it with learned potentials"}, "values": {"refractive_index_at_long_wavelengths": 2.6, "electronic_permittivity": 6.78, "refractive_index_at_589_nm": 2.85, "refractive_index_at_589_nm_by_polarisation": {"across c": 2.96, "along c": 2.61}, "birefringence_at_long_wavelengths": 0.278, "birefringence_at_589_nm": 0.356, "abbe_number": null, "onset_of_direct_absorption_at_1_per_μm_eV": 2.5, "onset_above_band_gap_eV": 0.23, "onset_of_direct_absorption_at_10_per_μm_eV": 2.93, "direct_absorption_at_589_nm_per_μm": 0, "efficiency_of_an_ideal_solar_cell_0.5_μm_thick_by_direct_absorption_percent": 11.6}, "ground_state": {"method": "r²SCAN+rVV10", "program": "dft", "energy_above_hull_meV_per_atom": 53, "magnetic_order": "none"}, "notes_on_the_results": {"notes": ["Every transition is moved up by 0.57 eV, which makes the least direct gap 2.39 eV, as in HSE06. The band gap in HSE06 is 2.26 eV, and without phonons nothing is absorbed between the two.", "The transition across r²SCAN+rVV10's least direct gap, at a point near k = (0.67, −0.33, 0.41), is weak: its Kane energy 2|p|²/m is 0.06 eV, as a mean over polarisations (0.09 across c and 0.00 along c). That is summed over the 2 transitions within about 0.03 eV of the lowest. The first transition at that point whose mean Kane energy is 1 eV or more lies 1.33 eV higher.", "Some polarisation reaches 1 per μm at 2.48 eV, and at 2.78 eV all of them do, a spread of 0.30 eV. By axis, it is first reached at 2.48 eV across c and 2.78 eV along c.", "Up to 9 eV, the mean ε₂, smoothed by 0.1 eV, has peaks of 8.2 at 3.8 eV, 8.5 at 4.8 eV, 8.3 at 7.6 eV and 6.7 at 8.6 eV.", "The mean index rises by 0.3106 from 656 to 486 nm, for an Abbe number of 6.0, which doesn't count, since the crystal absorbs at or near those wavelengths.", "Sunlight (AM1.5G) offers 9.5 mA/cm² above the band gap of 2.26 eV, of which a film 500 nm thick on a mirror, with no reflection at its front, absorbs 6.4 by direct transitions. With only the radiative loss of a perfect absorber with that gap, a film's efficiency would be 11.6%."]}, "run_times": {"this_property": ["HSE06 single point with band energies (20 atoms, 32 k-points, bands at 5 k-points): 96 s on 16 vCPUs (AMD EPYC).", "r²SCAN+rVV10 single point with independent-particle optics (20 atoms, 32 k-points, 257 bands, k·p interpolation between the k-points): 2.3 min on 4 vCPUs (AMD EPYC).", "r²SCAN+rVV10 single point with independent-particle optics (20 atoms, 32 k-points, 1 k-point for the optics, 60 empty bands): 52 s on 4 vCPUs (AMD EPYC).", "Together these used 38 vCPU-minutes."]}}